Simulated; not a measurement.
{"formula": "Si", "space_group": "Fd-3m", "property": "point defect", "of": {"defect": "Ge on Si's site"}, "method": {"name": "r²SCAN supercell at one k-point, searched from several starting structures in PBEsol, corrected for its size, and set against HSE06's band edges, with the energies of the states that are stable or nearly so from a larger supercell of 128 atoms", "program": "VASP 6.6.1, with our DFT code for the band edges and the permittivity, and pydefect 0.10.1 for the correction", "known_error": "This sort of defect wasn't checked systematically, but donors' levels deeper than 0.1 eV were 0.4 eV from measured ones on average, and anion vacancies' 0.6 eV; formation energies were 0.5 eV off for Schottky and Frenkel pairs, nearly all in halides, and a like calculation of neutral oxygen vacancies was 0.8 eV off; those tests had no larger supercell."}, "notes": ["Only the nearest neighbours are listed, so longer bonds may be left out."], "structure": {"origin_choice": 2, "cell": {"a": 5.444}, "sites": [["Si", "8a", 0.125, 0.125, 0.125]], "relaxed_in": "r²SCAN", "starting_structure": "a measured one from the Crystallography Open Database"}, "values": {"host_band_gap_eV": 1.15, "stable_charges": [0], "transition_levels": [], "formation_energy_with_fermi_level_at_valence_band_top_eV": {"0": 0.06}, "formation_energy_with_fermi_level_in_mid_gap_eV": 0.06, "growth_for_these_energies": {"favours_the_defect": "most", "chemical_potentials_from_elements_at_0_K_eV": {"Ge": 0.0, "Si": 0.0}, "in_equilibrium_with": ["elemental Ge"]}}, "ground_state": {"method": "r²SCAN", "program": "our DFT code", "energy_above_hull_meV_per_atom": 0, "magnetic_order": "none"}, "notes_on_the_results": {"notes": ["Charges from +2 to −2 were calculated, in a supercell of 54 atoms whose images lie 11.5 Å apart. There, at one mean-value k-point, away from Γ, VASP relaxed 13 defect structures with PBEsol, and then, with r²SCAN, the best at each charge that the defect held. A relaxation stops, often at its first step in the second functional, once it is predicted to gain under 4 meV more in the first or 8 meV in the second, and that gain is counted. One that runs out of steps may have up to 50 meV left. The size correction (after Kumagai and Oba) uses a static permittivity of 11.7.", "Aligned by the mean electrostatic potential, HSE06's valence-band top lies 0.27 eV below r²SCAN's, and its conduction-band bottom 0.09 eV above r²SCAN's, whose gap is 0.79 eV with the supercell's settings. Unless it is said below, a deep level stays put while those edges move, so its depth changes by that edge's shift.", "With r²SCAN, VASP also relaxed the states that are stable or nearly so in a larger supercell, of 128 atoms whose images lie 15.4 Å apart, and corrected them likewise. That changed their energies by 0.00 eV at 0. The results include those changes, while the structures and any other state's energy are the first cell's. Counting from the valence-band top, the first cell alone gave no level in the gap.", "The defect is neutral at every Fermi level, with no level in the gap.", "At a charge of 0, it has 4 Si at 2.39 Å, where Si had 4 Si at 2.36 Å.", "The remaining notes are on the crystal's structure and ground state.", "At its size, the gap in r²SCAN is typically 20 to 40% too narrow, by our tests, and can be under half the real one."]}, "run_times": {"this_property": ["Our DFT code, r²SCAN single point (2 atoms, 6×6×6 k-mesh): 5 s on 4 vCPUs (Intel Xeon).", "Our DFT code, HSE06 single point with band energies (2 atoms, 7×7×7 k-mesh, bands at 3 k-points): 4 s on 16 vCPUs (Intel Xeon).", "Our DFT code, r²SCAN single point with band energies (2 atoms, 432 k-points, bands at 4 k-points): 5 s on 4 vCPUs (Intel Xeon).", "Our DFT code, r²SCAN DFPT Γ-point phonons, permittivity and Born charges with their ground state (2 atoms, 7×7×7 k-mesh, 12×12×12 k-mesh for the density and further k-points of its own for the field's response): 14 s on 4 vCPUs (Intel Xeon).", "pydefect, finite-size charge corrections, 12 runs: 2 to 3 s each on 4 vCPUs (AMD EPYC), summing to 29 s.", "Its runs, timed or not, include those on the perfect crystal, and any on an element, but not those behind its hull of competing phases."]}}